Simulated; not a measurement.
{"formula": "K2TaPN4", "space_group": "I-4", "property": "refractive index and optical absorption", "method": {"name": "r²SCAN by independent particles, moved to HSE06's gap, without excitons, local fields, phonons or spin–orbit coupling", "program": "dft", "known_error": "In our tests on 54 crystals with direct gaps over 1.2 eV, it missed the refractive index measured below the gap by 3% on average, while Abbe numbers were about a quarter too high, and absorption near the edge was often only half the measured."}, "notes": ["The remaining notes are on the crystal's structure and ground state.", "The gap in r²SCAN is typically 20 to 30% too narrow, by our tests."], "values": {"refractive_index_at_long_wavelengths": 2.11, "electronic_permittivity": 4.44, "refractive_index_at_589_nm": 2.18, "refractive_index_at_589_nm_by_polarisation": {"across c": 2.19, "along c": 2.17}, "birefringence_at_long_wavelengths": 0.016, "birefringence_at_589_nm": 0.019, "abbe_number": 20, "onset_of_direct_absorption_at_1_per_μm_eV": 4.25, "onset_above_band_gap_eV": 0.16, "onset_of_direct_absorption_at_10_per_μm_eV": 4.5, "direct_absorption_at_589_nm_per_μm": 0, "efficiency_of_an_ideal_solar_cell_0.5_μm_thick_by_direct_absorption_percent": 0.0}, "structure": {"cell": {"a": 5.626, "c": 8.03}, "sites": [["K", "2a", 0, 0, 0], ["K", "2c", 0, 0.5, 0.25], ["Ta", "2b", 0, 0, 0.5], ["P", "2d", 0, 0.5, 0.75], ["N", "8g", 0.0723, 0.2722, 0.6341]], "relaxed_in": "r²SCAN", "starting_structure": "a calculated one from the Open Quantum Materials Database"}, "ground_state": {"method": "r²SCAN", "program": "dft", "energy_above_hull_meV_per_atom": 0, "magnetic_order": "none"}, "notes_on_the_results": {"notes": ["Every transition is moved up by 0.61 eV, which makes the least direct gap 4.09 eV, as in HSE06. That is also its band gap.", "The transition across r²SCAN's least direct gap, at Γ, is weak: its Kane energy 2|p|²/m is 0.19 eV, as a mean over polarisations (0.29 across c and 0.00 along c). That is summed over the 2 transitions within about 0.03 eV of the lowest. The first transition at that point whose mean Kane energy is 1 eV or more lies 0.24 eV higher.", "Some polarisation reaches 1 per μm at 4.22 eV, and at 4.33 eV all of them do, a spread of 0.11 eV. By axis, it is first reached at 4.22 eV across c and 4.33 eV along c.", "Up to 11 eV, the mean ε₂, smoothed by 0.1 eV, has peaks of 7.6 at 5.4 eV, 4.2 at 7.7 eV and 5.3 at 10.2 eV.", "The onsets share the error of HSE06's gap. In our tests on crystals other than halides to which it gave 4 to 6 eV, HSE06 missed 14 measured band gaps by 0.4 eV on average, nearly always too narrow, and 28 edges of absorption by as much, either way."]}, "run_times": {"this_property": ["HSE06 single point with band energies (8 atoms, 4×4×4 k-mesh, bands at 2 k-points): 7 s on 16 vCPUs (AMD EPYC).", "r²SCAN single point with independent-particle optics (8 atoms, 5×5×5 k-mesh, 60 bands, k·p interpolation between the k-points): 16 s on 4 vCPUs (AMD EPYC).", "r²SCAN single point with independent-particle optics (8 atoms, 5×5×5 k-mesh, 1 k-point for the optics, 19 empty bands): 7 s on 4 vCPUs (AMD EPYC).", "Together these used 3.4 vCPU-minutes."]}}